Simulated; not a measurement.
{"formula": "Bi4Se3S3", "space_group": "Pmc2_1", "property": "piezoelectric response", "method": {"name": "r²SCAN+rVV10, from the Berry phases and stresses of strained cells, the Born charges and the vibrations at Γ, at 0 K, with the response to a field in r²SCAN", "program": "dft", "known_error": "In our tests of r²SCAN on three crystals like wurtzite, d₃₃ was 2 to 20% from the measured one, and a soft crystal's coefficients, or those whose electrons' and atoms' parts largely cancel, can be much further off."}, "notes": ["The coefficients are the independent ones of one domain, in Voigt's notation, with x along a and y in the plane of a and b. e is for a held strain, and d for a free crystal. Both change sign in the inverted crystal.", "The values leave out spin–orbit coupling.", "The remaining notes are on the crystal's structure and ground state.", "Without spin–orbit coupling, the gap in r²SCAN+rVV10 of a compound of Pb, Bi or Po can be far wider than the real one, as it is in PbTe and Bi₂Te₃.", "With spin–orbit coupling a gap in r²SCAN+rVV10 is usually too narrow, so it needn't be nearer the real one than the gap without."], "caution": "Some of these results are doubtful; see the notes after them.", "structure": {"cell": {"a": 4.062, "b": 11.312, "c": 11.572}, "sites": [["Bi", "2a", 0, 0.0877, 0], ["Bi", "2a", 0, 0.2911, 0.3265], ["Bi", "2b", 0.5, 0.2114, 0.6505], ["Bi", "2b", 0.5, 0.4215, 0.9702], ["Se", "2a", 0, 0.0469, 0.7099], ["Se", "2a", 0, 0.3846, 0.5433], ["Se", "2b", 0.5, 0.1177, 0.4337], ["S", "2a", 0, 0.3075, 0.8651], ["S", "2b", 0.5, 0.1991, 0.1063], ["S", "2b", 0.5, 0.4456, 0.2738]], "relaxed_in": "r²SCAN+rVV10", "starting_structure": "a calculated one from the Materials Project"}, "values": {"largest_longitudinal_e_C_per_m2": 0.29, "largest_longitudinal_d_pC_per_N": null, "largest_shear_d_pC_per_N": null, "size_of_hydrostatic_d_pC_per_N": 5.2, "largest_longitudinal_g_mV_m_per_N": 46.2, "largest_thickness_coupling_k2_percent": 0.9, "largest_shear_thickness_coupling_k2_percent": null, "largest_clamped_film_e31f_C_per_m2": 0.24, "largest_harvesting_figure_GPa": 0.34, "e_C_per_m2": {"e15": 0.18, "e24": 0.23, "e31": -0.09, "e32": 0.1, "e33": 0.26}, "d_pC_per_N": null, "elastic_constants_GPa": {"C11": 86.0, "C12": 29.8, "C13": 23.8, "C22": 67.0, "C23": 20.7, "C33": 40.8, "C44": 23.8, "C55": 5.4, "C66": 33.3}}, "ground_state": {"method": "r²SCAN+rVV10", "program": "dft", "energy_above_hull_meV_per_atom": 11, "magnetic_order": "none"}, "notes_on_the_results": {"notes": ["Strain coefficients, for a free crystal, as calculated but too unsure to count: d₁₅ = 33.4, d₂₄ = 9.6, d₃₁ = −3.5, d₃₂ = 0.5 and d₃₃ = 8.2 pC/N.", "The longitudinal e is largest in size along (x, y, z) = (0.00, 0.61, 0.79), at +0.29 C/m². Of that, +0.04 comes from the electrons with the atoms held, and +0.25 from the atoms' shifts, to which the vibration at 32 cm⁻¹ (88% Bi, by kinetic energy) gives +0.20.", "A plate's most nearly longitudinal thickness vibration has a coupling k² of up to 0.9%, with the plate's normal along c. Along it, the static permittivity with the cell held is 19.7, and the stiffness against stretching is 41 GPa. A shear thickness vibration's k² is too unsure to count as a result, since a small error in the forces would change it by more than a quarter.", "In a film that its substrate holds in the plane, the transverse coefficient e₃₁,f, which is the charge on its faces for a stretch in the plane, is up to 0.24 C/m² in size, with the film's normal along c. With that normal, e₃₁,f is −0.24 C/m² for a stretch along (x, y, z) = (1.00, 0.00, 0.00), against −0.03 for one across that. Of the −0.24, −0.08 comes from the electrons with the atoms held, and −0.16 from the atoms' shifts, to which the vibration at 141 cm⁻¹ (80% Se and 15% Bi, by kinetic energy) gives −0.17. The harvesting figure e₃₁,f²/ε is up to 0.34 GPa, with the normal along c, where the film's relative permittivity is 19.9.", "The strain coefficients d are too unsure to count one by one, since together they would change by more than a quarter with C₁₁, C₂₂, … C₆₆ each 1 GPa stiffer and the vibrations stiffer by their likely error. Most of that change comes from the vibrations, the lowest of which is at 17 cm⁻¹. So stiffened, the largest longitudinal d would be 8.4 pC/N and the largest shear coefficient would be 18.9 pC/N. A plate's largest voltage coefficient g is less sensitive, and is 46.2 mV m/N in size, with the field along c. The hydrostatic coefficient, which is the polarisation that an equal pressure on all sides gives, is less sensitive, and is 5.2 pC/N in size. For a field along the polar axis, in whichever sense gives the larger result, the least of the three principal strain coefficients is −3.5 pC/N.", "Those oversensitive figures came out as follows: the shear k² 0.8%, the largest longitudinal d 13.5 pC/N and the largest shear coefficient 33.4 pC/N.", "The lowest vibration at Γ, at 17 cm⁻¹, is too near zero to tell whether the crystal would distort."]}, "run_times": {"this_property": ["r²SCAN+rVV10 finite-difference Γ-point phonons with their ground state (20 atoms, 40 k-points): 4.7 min on 16 vCPUs (AMD EPYC).", "r²SCAN DFPT permittivity and Born charges with their ground state (20 atoms, 40 k-points, further k-points of its own for the field's response): 3.5 min on 16 vCPUs (AMD EPYC).", "r²SCAN+rVV10 single point with Berry-phase polarisation, 6 runs (20 atoms, 72 k-points): 51 s to 1.8 min each on 4 vCPUs, summing to 7.2 min.", "r²SCAN+rVV10 single point with Berry-phase polarisation (20 atoms, 72 k-points): 33 s on 16 vCPUs (Intel Xeon Platinum 8488C).", "Together these used 2.8 vCPU-hours."]}}